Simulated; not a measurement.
{"material": "HfO2 with Sr on 6.25% of the cation sites and Nb on 12.5% of the cation sites, stress-free", "wanted": "its permittivity, stiffness and piezoelectric constants", "series": ["Fluorite oxides with 2 Sr on cation sites and 4 Nb on cation sites, in a cell of 32 formula units, stress-free: the host changes", "HfO2 with 2 X on cation sites and 4 Nb on cation sites, in a cell of 32 formula units, stress-free: the element X changes", "HfO2 with n Sr on cation sites and 2n Nb on cation sites, in a cell of 32 formula units, stress-free: the number n changes"], "method": "Plane-wave PAW DFT in our DFT code, at 0 K, in a neutral periodic cell of 32 formula units, Hf26Nb4Sr2O64, with a smooth cutoff centred at 570 eV (510 in HSE06). Structures were searched with the learned potential PET-MAD, and relaxed on the forces of r²SCAN+rVV10. The cations are in one fixed quasi-random arrangement. The search for the tetragonal phase leans against forms in which Hf and Zr lose their eighth bond, so such a form can lie lower. The cell's edges are relaxed and its angles held, but for the monoclinic one. Values in r²SCAN, PBEsol, LDA and HSE06 are each relaxed again in that functional, on its own lattice. Gaps are between the last filled and the first empty level on four k-points that include Γ, after a search for lower electronic states. Optical permittivities and Born charges are by perturbation theory, on k-points that our DFT code refines. The ions' harmonic response, the stiffness and the Berry phases are by finite differences on the k-point (¼, ¼, ¼), and in HSE06 on those four points.", "definitions": "Permittivities are relative and at fixed strain, stiffnesses are at fixed field, and piezoelectric constants are the proper ones. All are those of one domain, with no part from moving walls, hopping defects or a change of phase. Axes 1, 2 and 3 are x, y and z, which lie along or near each cell's a, b and c. In the polar phase a is the long axis, and c points along the polarisation as counted from the fluorite structure. The tetragonal phase has a cell like the fluorite's, and its fourfold axis is that of its largest shift, which is usually a. d33f is along c, with the plane across it clamped. A mean is a third of the trace. The effective polar frequency is that at which one vibration with all the Born charges' strength would give the ions' part of the permittivity. The shifts are means along axis 3, for a field or a strain along it, and linearity is tested only there. Coordinations are Hoppe's effective ones.", "known_errors": ["Mean errors of r²SCAN+rVV10 against measurements at room temperature, with marks that were set beforehand: monoclinic and polar fluorites' static permittivity, 17% on 4 values (mark 25%); bulk yttria-stabilised zirconia's static permittivity, 21% on 4 values (mark 20%) and 44% on 1 change with doping, which misses; doped tetragonal and cubic films' static permittivity, 41% on 6 values (mark 25%), which misses; yttria-stabilised zirconia's optical permittivity, 9% on 1 value (mark 10%).", "For HfO2 and its alloys alone, the sizes were off by these amounts: static permittivity −31 to +145% (8 values).", "For ZrO2 and its alloys alone, the sizes were off by these amounts: static permittivity −11 to +27% (6 values); optical permittivity +9% (1 value).", "Laboratories differ by up to about half on these permittivities. Stiffnesses, piezoelectric constants, strained films and uncompensated vacancies weren't checked against measurements.", "Against denser k-meshes, in one or two doped cells, the semilocal permittivities, stiffnesses and e33 moved by 0.2% at most, and the shears' e by under 2%, but the one k-point splits tetragonal HfO2's two equal principal values by up to 6%.", "In 16 polar cells VASP, along our DFT code's patterns of shifts, differed on average by 2.9% in the ions' part of ε33, 3.7% in e33 and 0.6% in C33.", "In 3 doped hafnias, the standard deviation between two or three quasi-random arrangements was 0 to 2% in the monoclinic phase's mean static permittivity, 1 to 5% in the polar one's, 18 to 39% in the tetragonal one's and 7 to 43% in e33.", "In 5 doped zirconias, the standard deviation between two or three quasi-random arrangements was 0 to 1% in the monoclinic phase's mean static permittivity, 1 to 10% in the polar one's, 2 to 7% in the tetragonal one's and 3 to 32% in e33."], "doubts": ["Some of these results are doubtful; see the notes after them."], "phases": {"polar orthorhombic (Pca2₁)": {"mean_static_permittivity": {"r²SCAN+rVV10": 25.1, "r²SCAN": 26.5, "PBEsol": 26.6, "LDA": 24.6, "HSE06": 26.1}, "static_permittivity_11_22_33": {"r²SCAN+rVV10": [21.1, 28.7, 25.3], "r²SCAN": [21.7, 30.7, 27.2], "PBEsol": [22.6, 30.8, 26.4], "LDA": [21.3, 28.3, 24.2], "HSE06": [21.1, 30.0, 27.2]}, "mean_optical_permittivity": {"r²SCAN+rVV10": 4.9, "r²SCAN": 4.86, "PBEsol": 5.33, "LDA": 5.36, "HSE06": 4.53}, "e33_C_per_m2": {"r²SCAN+rVV10": -1.2, "r²SCAN": -1.24, "PBEsol": -1.13, "LDA": -1.17, "HSE06": -1.38}, "e31_C_per_m2": {"r²SCAN+rVV10": -2.21, "r²SCAN": -2.77, "PBEsol": -2.11, "LDA": -1.59, "HSE06": -3.05}, "e32_C_per_m2": {"r²SCAN+rVV10": -1.8, "r²SCAN": -1.95, "PBEsol": -1.72, "LDA": -1.59, "HSE06": -1.99}, "e15_C_per_m2": {"r²SCAN+rVV10": -0.19, "r²SCAN": -0.28, "PBEsol": -0.17, "LDA": -0.07, "HSE06": -0.35}, "e24_C_per_m2": {"r²SCAN+rVV10": 0.83, "r²SCAN": 0.81, "PBEsol": 0.88, "LDA": 0.9, "HSE06": 0.67}, "d33_pm_per_V": {"r²SCAN+rVV10": -0.8, "r²SCAN": -0.5, "PBEsol": -0.6, "LDA": -1.2, "HSE06": -0.9}, "d31_pm_per_V": {"r²SCAN+rVV10": -5.3, "r²SCAN": -8.4, "PBEsol": -5.3, "LDA": -2.8, "HSE06": -10.4}, "d32_pm_per_V": {"r²SCAN+rVV10": -2.7, "r²SCAN": -2.6, "PBEsol": -2.7, "LDA": -2.6, "HSE06": -2.3}, "d15_pm_per_V": {"r²SCAN+rVV10": -2.3, "r²SCAN": -4.0, "PBEsol": -2.2, "LDA": -0.7, "HSE06": -5.4}, "d24_pm_per_V": {"r²SCAN+rVV10": 9.9, "r²SCAN": 10.0, "PBEsol": 11.3, "LDA": 10.7, "HSE06": 8.1}, "d33f_pm_per_V": {"r²SCAN+rVV10": -3.07, "r²SCAN": -3.24, "PBEsol": -3.02, "LDA": -2.99, "HSE06": -3.62}, "C11_C22_C33_GPa": {"r²SCAN+rVV10": [333, 378, 389], "r²SCAN": [292, 371, 384], "PBEsol": [321, 362, 373], "LDA": [372, 385, 392], "HSE06": [267, 374, 383]}, "C23_C13_C12_GPa": {"r²SCAN+rVV10": [130, 106, 129], "r²SCAN": [126, 89, 111], "PBEsol": [127, 106, 127], "LDA": [138, 127, 152], "HSE06": [122, 74, 101]}, "C44_C55_C66_GPa": {"r²SCAN+rVV10": [85, 78, 116], "r²SCAN": [82, 69, 109], "PBEsol": [78, 73, 109], "LDA": [84, 84, 120], "HSE06": [84, 64, 107]}, "Hill_bulk_and_shear_moduli_GPa": {"r²SCAN+rVV10": [203, 103], "r²SCAN": [186, 97], "PBEsol": [197, 96], "LDA": [220, 105], "HSE06": [176, 96]}, "gap_eV": {"r²SCAN+rVV10": 3.4, "r²SCAN": 3.45, "PBEsol": 3.03, "LDA": 2.99, "HSE06": 4.69}, "lattice_constants_A": {"r²SCAN+rVV10": [5.249, 5.033, 5.089], "r²SCAN": [5.271, 5.046, 5.104], "PBEsol": [5.244, 5.032, 5.086], "LDA": [5.192, 4.992, 5.042], "HSE06": [5.271, 5.046, 5.103]}, "what_explains_them_in_r²SCAN+rVV10": {"volume_per_cation_site_A3": 33.61, "density_g_per_cm3": 9.589, "by_element": {"Nb": {"coordination": 6.2, "bond_A": 2.036, "bader_charge_e": 2.87, "mean_born_charge_e": 6.15, "shift_against_O_pm_per_MV_per_cm": 0.89, "shift_against_O_pm_per_percent_of_strain": -1.01}, "Hf": {"coordination": 6.6, "bond_A": 2.128, "bader_charge_e": 2.73, "mean_born_charge_e": 5.26, "shift_against_O_pm_per_MV_per_cm": 0.84, "shift_against_O_pm_per_percent_of_strain": -0.91}, "Sr": {"coordination": 6.9, "bond_A": 2.387, "bader_charge_e": 1.59, "mean_born_charge_e": 2.65, "shift_against_O_pm_per_MV_per_cm": 0.77, "shift_against_O_pm_per_percent_of_strain": -1.07}, "O": {"coordination": 3.2, "bond_A": 2.119, "bader_charge_e": -1.34, "mean_born_charge_e": -2.61}}, "largest_shear_stress_that_the_held_shape_leaves_GPa": 0.5, "anions'_mean_polar_shift_A": 0.262, "effective_polar_frequency_per_cm": 285, "ions'_part_of_the_permittivity_33": {"linear": 20.5, "between fields of ±1 MV/cm": 20.5}, "with_the_ions_clamped": {"e33_C_per_m2": 0.6, "C33_GPa": 446}, "ions'_part_of_e33_C_per_m2": {"linear": -1.8, "between strains of ±0.5%": -1.8}}}, "tetragonal (P4₂/nmc)": {"mean_static_permittivity": {"r²SCAN+rVV10": 37.6, "r²SCAN": 39.4, "PBEsol": 35.4, "LDA": 66.5}, "static_permittivity's_principal_values": {"r²SCAN+rVV10": [18.9, 44.4, 49.3], "r²SCAN": [19.0, 44.4, 54.9], "PBEsol": [20.1, 37.1, 48.9], "LDA": [19.7, 41.1, 138.8]}, "mean_optical_permittivity": {"r²SCAN+rVV10": 4.79, "r²SCAN": 4.75, "PBEsol": 5.21, "LDA": 5.27}, "Hill_bulk_and_shear_moduli_GPa": {"r²SCAN+rVV10": [161, 39]}, "gap_eV": {"r²SCAN+rVV10": 3.65, "r²SCAN": 3.71, "PBEsol": 3.25, "LDA": 3.18}, "lattice_constants_A": {"r²SCAN+rVV10": [5.29, 5.067, 5.092], "r²SCAN": [5.327, 5.08, 5.106], "PBEsol": [5.282, 5.067, 5.092], "LDA": [5.2, 5.027, 5.048]}, "share_of_Hf_and_Zr_with_eight_bonds_of_those_that_vacancies_allow": {"r²SCAN+rVV10": 0.31, "r²SCAN": 0.31, "PBEsol": 0.31, "LDA": 0.38}, "no_value": {"HSE06": "It relaxed to a structure nearer to the Pbcn phase. It ended 0.14 Å rms from the pure Pbcn phase, with 0 atoms over 0.7 Å from its sites, and 1% of the way to the monoclinic phase."}, "what_explains_them_in_r²SCAN+rVV10": {"volume_per_cation_site_A3": 34.12, "density_g_per_cm3": 9.446, "by_element": {"Nb": {"coordination": 5.3, "bond_A": 1.964, "bader_charge_e": 2.86, "mean_born_charge_e": 6.15, "shift_against_O_pm_per_MV_per_cm": 1.31}, "Hf": {"coordination": 6.3, "bond_A": 2.12, "bader_charge_e": 2.73, "mean_born_charge_e": 5.26, "shift_against_O_pm_per_MV_per_cm": 3.57}, "Sr": {"coordination": 7.8, "bond_A": 2.438, "bader_charge_e": 1.6, "mean_born_charge_e": 2.59, "shift_against_O_pm_per_MV_per_cm": 3.16}, "O": {"coordination": 3.0, "bond_A": 2.102, "bader_charge_e": -1.34, "mean_born_charge_e": -2.6}}, "largest_shear_stress_that_the_held_shape_leaves_GPa": 0.5, "anions'_mean_tetragonal_shift_along_a_b_c_A": [0.34, 0.04, 0.02], "effective_polar_frequency_per_cm": 222, "ions'_part_of_the_permittivity_33": {"linear": 39.5, "between fields of ±1 MV/cm": 72.3}}}, "monoclinic (P2₁/c)": {"mean_static_permittivity": {"r²SCAN+rVV10": 19.3, "r²SCAN": 19.9, "PBEsol": 20.3, "LDA": 19.1, "HSE06": 19.4}, "static_permittivity's_principal_values": {"r²SCAN+rVV10": [15.4, 20.6, 21.9], "r²SCAN": [15.8, 21.3, 22.7], "PBEsol": [16.1, 21.5, 23.2], "LDA": [15.3, 20.3, 21.9], "HSE06": [15.5, 20.8, 22.0]}, "mean_optical_permittivity": {"r²SCAN+rVV10": 4.75, "r²SCAN": 4.71, "PBEsol": 5.15, "LDA": 5.18, "HSE06": 4.39}, "Hill_bulk_and_shear_moduli_GPa": {"r²SCAN+rVV10": [174, 96]}, "gap_eV": {"r²SCAN+rVV10": 3.39, "r²SCAN": 3.38, "PBEsol": 2.99, "LDA": 2.99, "HSE06": 4.58}, "lattice_constants_A": {"r²SCAN+rVV10": [5.259, 5.112, 5.202], "r²SCAN": [5.299, 5.137, 5.202], "PBEsol": [5.271, 5.119, 5.194], "LDA": [5.211, 5.07, 5.158], "HSE06": [5.311, 5.148, 5.19]}, "what_explains_them_in_r²SCAN+rVV10": {"angles_deg": [90.0, 90.0, 99.0], "volume_per_cation_site_A3": 34.54, "density_g_per_cm3": 9.332, "by_element": {"Nb": {"coordination": 6.2, "bond_A": 2.03, "bader_charge_e": 2.86, "mean_born_charge_e": 6.05, "shift_against_O_pm_per_MV_per_cm": 0.6}, "Hf": {"coordination": 6.7, "bond_A": 2.127, "bader_charge_e": 2.72, "mean_born_charge_e": 5.2, "shift_against_O_pm_per_MV_per_cm": 0.57}, "Sr": {"coordination": 6.8, "bond_A": 2.373, "bader_charge_e": 1.58, "mean_born_charge_e": 2.64, "shift_against_O_pm_per_MV_per_cm": 0.53}, "O": {"coordination": 3.3, "bond_A": 2.117, "bader_charge_e": -1.33, "mean_born_charge_e": -2.57}}, "largest_shear_stress_that_the_held_shape_leaves_GPa": 0.8, "effective_polar_frequency_per_cm": 331, "ions'_part_of_the_permittivity_33": {"linear": 15.8, "between fields of ±1 MV/cm": 15.8}}}}, "changes": {"from": "HfO2, stress-free", "the polar phase's mean static permittivity": {"r²SCAN+rVV10": 4.2, "r²SCAN": 4.9, "PBEsol": 4.3, "LDA": 3.5, "HSE06": 5.3, "methods_agree_on_the_sign": "yes"}, "the polar phase's e33, in C/m²": {"r²SCAN+rVV10": 0.2, "r²SCAN": 0.03, "PBEsol": 0.21, "LDA": 0.3, "HSE06": -0.08, "methods_agree_on_the_sign": "no"}, "the polar phase's d33 with its plane clamped, in pm/V": {"r²SCAN+rVV10": 0.35, "r²SCAN": -0.14, "PBEsol": 0.4, "LDA": 0.65, "HSE06": -0.51, "methods_agree_on_the_sign": "no"}, "the tetragonal phase's mean static permittivity": {"r²SCAN+rVV10": -42.0, "r²SCAN": -82.7, "PBEsol": -50.0, "LDA": 10.3, "methods_agree_on_the_sign": "no"}, "the monoclinic phase's mean static permittivity": {"r²SCAN+rVV10": 2.0, "r²SCAN": 2.3, "PBEsol": 2.1, "LDA": 1.6, "HSE06": 2.4, "methods_agree_on_the_sign": "yes"}}, "r²SCAN+rVV10_structure_of_the_polar_phase": {"cell_A": [[10.499, 0.0, 0.0], [0.0, 10.066, 0.0], [0.0, 0.0, 10.178]], "fractional_positions": {"Nb": "0.9829 0.9905 0.9968; 0.4807 0.4895 0.5007; 0.5190 0.2588 0.2455; 0.2649 0.4857 0.7579", "Hf": "0.9838 0.9926 0.5016; 0.0134 0.7558 0.7496; 0.0211 0.7562 0.2500; 0.9851 0.4915 0.0013; 0.9825 0.4929 0.4999; 0.0133 0.2592 0.7506; 0.0144 0.2627 0.2533; 0.7613 0.9849 0.7515; 0.7682 0.9948 0.2483; 0.7269 0.7576 0.0066; 0.7392 0.7633 0.4947; 0.7685 0.4979 0.2474; 0.7364 0.2563 0.9929; 0.7360 0.2565 0.4990; 0.4845 0.9883 0.0001; 0.4855 0.9903 0.5040; 0.5183 0.7616 0.2614; 0.5034 0.5032 0.9973; 0.5119 0.2519 0.7445; 0.2642 0.9940 0.7477; 0.2660 0.9926 0.2492; 0.2370 0.7572 0.0059; 0.2335 0.7616 0.5022; 0.2700 0.4929 0.2465; 0.2355 0.2529 0.9977; 0.2320 0.2602 0.4993", "Sr": "0.7562 0.4962 0.7488; 0.5042 0.7504 0.7484", "O": "0.8609 0.8479 0.8758; 0.8852 0.8554 0.6255; 0.8694 0.8583 0.3710; 0.8963 0.8656 0.1229; 0.9461 0.5961 0.8346; 0.8285 0.6010 0.5523; 0.9419 0.5883 0.3165; 0.8281 0.5966 0.0793; 0.8817 0.3400 0.8837; 0.8892 0.3465 0.6157; 0.8629 0.3596 0.3725; 0.8887 0.3551 0.1270; 0.9350 0.0799 0.8263; 0.8190 0.0896 0.5693; 0.9322 0.0951 0.3223; 0.8170 0.0841 0.0633; 0.6253 0.9053 0.8861; 0.6371 0.8942 0.6190; 0.6186 0.9037 0.3753; 0.6340 0.8926 0.1323; 0.6445 0.6321 0.8874; 0.5742 0.6406 0.5452; 0.6917 0.6675 0.3200; 0.5709 0.6510 0.1075; 0.5995 0.3666 0.8826; 0.6155 0.3872 0.6048; 0.6058 0.3941 0.3640; 0.6450 0.3903 0.1226; 0.6877 0.1594 0.8122; 0.5718 0.1534 0.5687; 0.6849 0.1665 0.3137; 0.5681 0.1560 0.0818; 0.3496 0.8693 0.8847; 0.3685 0.8674 0.6145; 0.3677 0.8641 0.3734; 0.3872 0.8533 0.1275; 0.4202 0.5546 0.8208; 0.3234 0.5898 0.5767; 0.4318 0.5902 0.3332; 0.3256 0.5884 0.0708; 0.3519 0.3366 0.8643; 0.3795 0.3616 0.6225; 0.3675 0.3560 0.3734; 0.3991 0.3552 0.1257; 0.4348 0.0866 0.8218; 0.3235 0.1034 0.5769; 0.4387 0.1047 0.3182; 0.3181 0.0922 0.0752; 0.1042 0.8853 0.8827; 0.1298 0.8968 0.6285; 0.1179 0.8938 0.3767; 0.1380 0.8958 0.1253; 0.1940 0.6538 0.8170; 0.0743 0.6582 0.5724; 0.1902 0.6613 0.3200; 0.0775 0.6541 0.0775; 0.1220 0.3986 0.8731; 0.1368 0.3938 0.6289; 0.1170 0.3955 0.3749; 0.1408 0.3833 0.1247; 0.1744 0.1530 0.8267; 0.0708 0.1575 0.5717; 0.1836 0.1589 0.3207; 0.0606 0.1453 0.0688"}}, "notes_on_the_results": {"doubts": ["In every method the tetragonal cell has distorted with the cell's own period, and only 31 to 38% of the Hf and Zr that could have eight bonds keep them. That can halve its permittivity.", "The tetragonal phase's ions don't respond linearly to fields of ±1 MV/cm in r²SCAN+rVV10, so its linear values may hold only for much smaller ones.", "The methods disagree widely on the tetragonal phase's mean static permittivity: from 35.4 to 66.5."]}, "run_times": ["one phase's search with PET-MAD, and its r²SCAN+rVV10 relaxations in our DFT code, 6 runs (96 atoms): 177 to 703 s each on 8 vCPUs (AMD EPYC, Intel Xeon).", "r²SCAN+rVV10 relaxations and responses to fields and strains, for 3 phases, in our DFT code (96 atoms): 6,123 s on 16 vCPUs (AMD EPYC 9755).", "the phases relaxed again in r²SCAN, in our DFT code, with steps from PET-MAD (96 atoms): 380 s on 8 vCPUs (Intel Xeon).", "r²SCAN relaxations and responses to fields and strains, for 3 phases, in our DFT code (96 atoms): 2,508 s on 16 vCPUs (AMD EPYC).", "the phases relaxed again in PBEsol, in our DFT code, with steps from PET-MAD (96 atoms): 131 s on 8 vCPUs (AMD EPYC).", "PBEsol relaxations and responses to fields and strains, for 3 phases, in our DFT code (96 atoms): 2,153 s on 16 vCPUs (AMD EPYC).", "the phases relaxed again in LDA, in our DFT code, with steps from PET-MAD (96 atoms): 216 s on 8 vCPUs (AMD EPYC).", "LDA relaxations and responses to fields and strains, for 3 phases, in our DFT code (96 atoms): 3,593 s on 16 vCPUs (Intel Xeon).", "HSE06 relaxations and responses to fields and strains, for 3 phases, in our DFT code (96 atoms): 545 s on one H100."]}